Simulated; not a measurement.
{"formula": "Sc2MnGe2", "space_group": "C2/m", "property": "magnetic moments under pressure", "method": {"name": "r²SCAN, from cells of slightly less and more volume with the shape and atoms relaxed, at 0 K", "program": "dft", "known_error": "In our tests of r²SCAN on three strongly magnetic metals, the net moment's fall with pressure was within 12% of the measured one in two of them, but three times too small in YFe₂, and in 29 crystals whose d ln m/d ln V was 1 or more, another meta-GGA found no magnetic order in half, and typically differed by a factor of two in the rest."}, "notes": ["The remaining notes are on the crystal's structure and ground state.", "r²SCAN can give a metal moments that are too large, or that the real one lacks, and can choose the wrong order."], "structure": {"cell": {"a": 10.419, "b": 4.074, "c": 9.642, "beta": 117.5}, "sites": [["Sc", "4i", 0.0075, 0, 0.1776], ["Sc", "4i", 0.1829, 0, 0.6055], ["Mn", "4i", 0.2799, 0, 0.136], ["Ge", "4i", 0.3623, 0, 0.9276], ["Ge", "4i", 0.4743, 0, 0.6165]], "relaxed_in": "r²SCAN", "starting_structure": "a calculated one from the Open Quantum Materials Database"}, "values": {"log_moment_slope_with_log_volume": 0.78, "hydrostatic_bulk_modulus_GPa": 93.7}, "ground_state": {"method": "r²SCAN", "program": "dft", "energy_above_hull_meV_per_atom": 24, "magnetic_order": "antiferromagnetic"}, "notes_on_the_results": {"notes": ["With 2% less and more volume (steps of 0.02 in ln V), and the shape and atoms relaxed, in the same magnetic order, the pressure changes by +1.95 and −1.79 GPa, which is a bulk modulus of 93.7 GPa. Each 1% of volume changes a by 0.40%, b by 0.29% and c by 0.33%, and the angles too.", "The integral of the spin density's size, which is 0.91 μB per atom, changes by −1.59% when squeezed and by +1.53% when stretched, so d ln m/d ln V is 0.78."]}, "run_times": {"this_property": ["r²SCAN relaxation in a fixed cell, 7 runs (10 atoms, 480 k-points, spin-polarised): from 28 s (1 step) to 1.9 min (3 steps) on 16 vCPUs, summing to 9.2 min."]}}